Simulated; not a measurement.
{"material": "amorphous Ge₄₅Se₅₅", "family": "selector and phase-change alloys", "design": {"base": "Ge", "second": "Se", "second_percent": 55, "third": null, "third_percent": 0, "fourth": null, "fourth_percent": 0}, "nominal_atomic_percent": {"Ge": 45.0, "Se": 55.0}, "method": "One cell of this glass, which learned potentials quenched from the melt and DFT then relaxed. One cell's values scatter about the glass's. The melts were cooled under a load, which was chosen to bring six trial glasses near their measured densities. So fast a quench leaves more disorder than a real glass has, and the composition may really crystallise or unmix. VASP then calculated the cells in r²SCAN+rVV10 at one k-point, without spin. A cell counts as relaxed if no force is over 0.15 eV/Å. A learned potential proposes how the ions follow a strain or a field, and directions in which it slides are pinned. That can leave one cell's modulus a fifth too high. The moduli are Voigt's averages, an upper bound. Neighbours are counted within 0.4 Å of the sum of their covalent radii but not across four-membered rings, and their means are over the atoms. The mean bond length averages each kind of bond's median. The formation energy is from the elements' crystals and molecules, whose runs had their own cutoff and k-meshes, with no correction. The electrons' responses are plain r²SCAN's. The spectrum is of independent electrons on a finer mesh, with the empty bands raised by HSE06's shift. Tauc's line is fitted where α is 100,000 to 400,000 per cm. The index is at 1550 nm, from that spectrum alone. The index leaves out the defects' absorption, below the Tauc gap or under 0.25 eV in r²SCAN. A nearly gapless cell's index can be a fifth from the others'.", "check_against_measurements": {"summary": "Against measurements on chalcogenide films and glasses, this method's mean error, and its root-mean-square error in a change, were: density 3% low and 4% (32 cases, and 1 with no value); Young's modulus 14% low and 20% (32 cases); index 7% high and 11% (18 cases); dielectric constant κ 4% high and 24% (8 cases, and 2 with no value); Tauc gap 22% low and 29% (27 cases). Over amorphous materials of all sorts, they were 1% high and 2% for 50 bond lengths, and 1% high and 13% for 53 coordination numbers. Between like materials the Tauc gap did no better than predicting no change. There were too few cases to judge dielectric constant κ. No formation energy or thermal conductivity was compared.", "properties": {"density": {"bar": "met", "least_change_taken_as_resolved": "10%"}, "Young's modulus": {"bar": "missed, with an error in a change of 20%, against a bar of 13% and 44% for predicting no change", "least_change_taken_as_resolved": "22%"}, "refractive index": {"bar": "missed, with an error in a change of 11%, against a bar of 3.5% and 22% for predicting no change", "least_change_taken_as_resolved": "13%"}, "mean bond length": {"bar": "missed, with an error in a change of 2.7% among films, against a bar of 2% and 22% for predicting no change", "least_change_taken_as_resolved": "4%"}, "mean coordination number": {"bar": "missed, with an error in a change of 13% (15% among films), against a bar of 10% and 69% for predicting no change", "least_change_taken_as_resolved": "17%"}}, "failed": {"Tauc gap, between like materials": "an error in a change of 29%, against a bar of 9% and 24% for predicting no change"}}, "atoms_in_the_cell": {"Ge": 45, "Se": 55}, "density_g_per_cm3": 4.618, "youngs_modulus_gpa": 24.728, "mean_coordination": 2.88, "mean_bond_length_angstrom": 2.475, "formation_energy_ev_per_atom": -0.16, "static_dielectric_constant": 17.694, "refractive_index": 3.09, "tauc_gap_ev": 1.08, "bulk_modulus_gpa": 20.532, "shear_modulus_gpa": 9.516, "electronic_dielectric_constant": 9.04, "hse06_gap_between_levels_at_gamma_ev": 1.363, "failures": [], "structure_from_the_learned_potential": {"cubic_cell_side_angstrom": 13.931, "positions_angstrom": {"Ge": [[4.632, 9.734, 7.524], [10.783, 0.602, 5.161], [13.762, 5.393, 6.532], [10.889, 0.384, 8.838], [7.38, 0.164, 2.733], [6.871, 9.781, 12.532], [11.554, 8.859, 10.352], [3.428, 7.921, 2.348], [8.193, 7.32, 10.324], [4.928, 4.485, 2.923], [2.762, 3.743, 7.576], [4.359, 6.675, 5.88], [4.899, 13.243, 13.056], [2.21, 10.282, 0.489], [7.382, 10.447, 2.263], [5.916, 12.074, 5.541], [5.736, 1.955, 7.904], [9.042, 5.232, 2.54], [10.405, 11.755, 0.597], [9.829, 3.642, 7.018], [10.992, 6.755, 4.897], [6.599, 7.498, 13.879], [3.555, 4.374, 13.8], [13.085, 9.024, 6.944], [12.836, 0.506, 3.719], [0.458, 10.28, 12.69], [13.592, 4.126, 11.127], [13.254, 12.741, 6.931], [5.279, 6.476, 8.196], [0.003, 7.976, 10.304], [2.595, 0.429, 9.676], [9.432, 3.695, 11.077], [8.301, 1.106, 4.925], [13.253, 2.007, 0.404], [1.092, 11.854, 3.835], [4.023, 11.884, 1.124], [7.388, 2.294, 0.523], [9.873, 0.618, 12.186], [9.179, 8.76, 2.4], [2.79, 1.728, 3.028], [0.981, 6.729, 13.697], [1.562, 1.26, 13.164], [10.935, 10.77, 12.129], [5.92, 12.32, 9.474], [10.778, 1.366, 0.457]], "Se": [[3.505, 1.928, 0.555], [7.768, 1.83, 11.92], [6.819, 10.099, 6.784], [11.391, 1.968, 10.877], [12.978, 12.125, 12.39], [11.034, 9.365, 7.994], [4.347, 4.528, 9.217], [1.276, 9.409, 2.485], [0.612, 7.406, 7.924], [3.296, 1.504, 7.113], [2.739, 5.064, 2.151], [8.506, 3.037, 8.866], [3.343, 8.797, 5.691], [13.289, 12.71, 2.177], [3.834, 11.88, 8.122], [0.498, 3.697, 8.212], [0.69, 10.804, 6.846], [12.813, 8.265, 4.727], [9.877, 13.872, 2.163], [13.065, 8.403, 13.306], [5.108, 2.375, 3.875], [2.439, 13.104, 12.342], [9.57, 3.507, 0.582], [9.106, 7.19, 0.618], [5.937, 6.281, 4.126], [7.801, 11.57, 0.179], [3.265, 8.207, 13.736], [7.638, 6.633, 8.083], [8.282, 3.502, 5.225], [5.086, 0.731, 10.111], [1.798, 2.613, 11.2], [11.026, 12.376, 6.17], [1.434, 9.854, 10.554], [11.702, 2.181, 6.79], [13.22, 13.499, 9.119], [1.312, 6.163, 11.229], [7.26, 13.897, 6.849], [13.126, 4.255, 13.601], [8.102, 9.694, 10.453], [6.052, 4.528, 0.747], [8.055, 11.906, 4.026], [4.36, 8.283, 9.386], [13.521, 2.551, 2.718], [6.76, 6.156, 11.796], [3.25, 13.118, 3.065], [11.414, 5.303, 3.138], [11.031, 10.17, 2.354], [2.632, 5.056, 5.578], [10.938, 5.811, 7.161], [4.967, 11.094, 11.692], [10.456, 6.743, 10.793], [8.898, 7.833, 4.597], [0.544, 0.31, 5.484], [5.063, 10.178, 2.608], [9.592, 12.541, 10.941]]}}, "structure_relaxed_by_dft": {"cubic_cell_side_angstrom": 13.988, "positions_angstrom": {"Ge": [[4.561, 9.77, 7.503], [10.802, 0.566, 5.226], [13.785, 5.34, 6.576], [10.782, 0.337, 9.01], [7.393, 0.184, 2.739], [7.017, 9.752, 12.5], [11.615, 8.904, 10.487], [3.345, 8.155, 2.408], [8.291, 7.339, 10.324], [4.963, 4.599, 2.869], [2.791, 3.739, 7.536], [4.348, 6.709, 5.87], [5.103, 13.241, 12.902], [2.173, 10.472, 0.364], [7.285, 10.393, 2.334], [5.804, 12.169, 5.518], [5.754, 1.943, 7.807], [9.004, 5.268, 2.518], [10.332, 11.806, 0.708], [9.84, 3.617, 7.058], [11.017, 6.719, 4.92], [6.677, 7.536, 13.905], [3.692, 4.388, 13.737], [13.066, 8.975, 7.015], [12.916, 0.5, 3.926], [0.358, 10.394, 12.696], [13.878, 3.958, 11.329], [13.136, 12.697, 7.034], [5.302, 6.506, 8.176], [13.957, 7.929, 10.36], [2.616, 0.402, 9.713], [9.474, 3.753, 11.075], [8.35, 1.094, 4.935], [13.511, 1.513, 0.487], [1.271, 11.951, 3.99], [4.066, 12.001, 0.976], [7.403, 2.403, 0.524], [9.82, 0.758, 12.405], [9.14, 8.78, 2.533], [2.953, 1.903, 2.65], [0.887, 6.887, 13.866], [1.9, 1.242, 13.15], [10.976, 10.985, 12.288], [5.923, 12.288, 9.346], [10.866, 1.579, 0.61]], "Se": [[4.02, 1.933, 0.302], [7.701, 1.999, 11.988], [6.731, 10.149, 6.699], [11.405, 1.972, 10.972], [13.022, 12.332, 12.54], [11.049, 9.363, 8.092], [4.336, 4.571, 9.197], [1.276, 9.694, 2.466], [0.577, 7.373, 7.996], [3.354, 1.521, 7.019], [2.783, 5.02, 2.032], [8.467, 3.095, 8.901], [3.25, 8.813, 5.701], [13.305, 12.606, 2.554], [3.735, 11.872, 8.147], [0.554, 3.67, 8.256], [0.565, 10.789, 6.828], [12.872, 8.189, 4.787], [9.871, 13.952, 2.195], [13.031, 8.56, 13.44], [5.162, 2.503, 3.837], [2.708, 13.117, 12.138], [9.531, 3.704, 0.551], [9.166, 7.275, 0.68], [5.942, 6.401, 4.101], [7.805, 11.527, 0.259], [3.168, 8.312, 13.806], [7.672, 6.675, 8.081], [8.295, 3.482, 5.243], [5.163, 0.662, 9.999], [2.138, 2.593, 11.099], [10.915, 12.384, 6.223], [1.337, 9.891, 10.581], [11.694, 2.14, 6.892], [13.057, 13.331, 9.269], [1.309, 6.203, 11.416], [7.246, 13.955, 6.836], [13.915, 3.879, 13.805], [8.246, 9.708, 10.409], [6.151, 4.691, 0.734], [7.933, 11.952, 4.043], [4.389, 8.312, 9.377], [13.524, 2.465, 2.809], [6.802, 6.242, 11.799], [3.2, 13.329, 2.79], [11.398, 5.268, 3.149], [10.953, 10.255, 2.504], [2.646, 5.071, 5.537], [11.008, 5.778, 7.189], [5.126, 11.033, 11.665], [10.526, 6.717, 10.831], [8.95, 7.876, 4.751], [0.47, 0.29, 5.765], [4.938, 10.304, 2.651], [9.474, 12.729, 11.156]]}}, "run_times": ["melt and quench on a learned NEP in LAMMPS, and an anneal on PET-MAD-S 1.6, 6 runs (100 atoms): 1,079 to 1,331 s each on 4 vCPUs (AMD EPYC).", "r²SCAN+rVV10 relaxation in VASP, 6 runs (100 atoms): 503 to 669 s each on 16 vCPUs (AMD EPYC, Intel Xeon).", "r²SCAN response to a field in VASP, 4 runs (100 atoms): 1,358 to 2,165 s each on 16 vCPUs (AMD EPYC, Intel Xeon).", "r²SCAN+rVV10 force constants in VASP, 4 runs (100 atoms): 426 to 824 s each on 16 vCPUs (AMD EPYC, Intel Xeon).", "r²SCAN+rVV10 elastic constants in VASP, 6 runs (100 atoms): 595 to 1,109 s each on 16 vCPUs (AMD EPYC).", "HSE06 levels in VASP, 4 runs (100 atoms): 145 to 193 s each on 16 vCPUs (AMD EPYC).", "r²SCAN optical spectrum in VASP, 4 runs (100 atoms): 332 to 570 s each on 16 vCPUs (AMD EPYC)."]}